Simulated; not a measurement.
{"formula": "YAu2Ga", "space_group": "R-3m", "property": "optical response and colour of a metal", "method": {"name": "r²SCAN", "program": "dft", "known_error": "In our tests on 21 metals, its reflectance near 633 nm missed the measured one by 4 percentage points in the median, but by 19 to 28 in copper, TiN and AuAl₂, and in an earlier test by 38 in VN."}, "notes": ["The spectrum is that of independent particles, without local fields or spin–orbit coupling. The free electrons' damping isn't calculated, but taken as 0.1 eV. The transitions between bands are smeared by 0.1 eV, and their lifetimes, which would smooth peaks and dips, are left out.", "A reflectance is a flat surface's at normal incidence, and the colour is that of its mirror reflection in daylight. They and ε are means over polarisations. The film is free-standing and has that mean ε, and the sunlight is AM1.5G. The sphere is far smaller than the wavelength, and a value for a range is a mean over photon energy. The dip is the lowest clear local minimum from 390 to 750 nm, and its place is only rough.", "r²SCAN puts the filled d bands of Au too high, so any transitions from them begin too low, in a true metal by some tenths of an eV.", "The lowest plasmon is taken as the first energy at which ε₁ rises through zero with an ε₂ under 2, or under 5 if that zero is sharp. The strongest peak of energy loss can lie far higher. Over 8 eV ε₁ often grazes zero, so the plasmon can be many eV wide, and another zero could have counted. Its energy hasn't been tested against measurement."], "structure": {"cell": {"a": 4.587, "c": 13.228}, "sites": [["Y", "3a", 0, 0, 0], ["Au", "6c", 0, 0, 0.2282], ["Ga", "3b", 0, 0, 0.5]], "relaxed_in": "r²SCAN", "starting_structure": "a calculated one from the Alexandria database"}, "values": {"unscreened_plasma_energy_of_free_electrons_eV": 6.59, "least_unscreened_plasma_energy_over_polarisations_eV": 5.42, "polarisation_of_plasmon_and_onset": "across c", "lowest_plasmon_eV": 12.68, "interband_onset_eV": null, "reflectance_percent": {"450 nm": 36, "550 nm": 70, "633 nm": 77, "650 nm": 78}, "permittivity_at_633_nm": {"ε1": -12, "ε2": 8.1}, "dip_in_reflectance": {"wavelength_nm": 460, "reflectance_percent": 35}, "interband_ε2": {"0.5 eV": 69, "0.75 eV": 60, "1 eV": 32, "1.25 eV": 21, "1.5 eV": 16, "2 eV": 7.3, "3 eV": 9.4, "5 eV": 8.1}, "plasmonic_quality_−ε1/ε2_at_633_nm": 1.5, "colour_CIELAB": {"L*": 86, "a*": -1, "b*": 31, "C*": 31}, "sunlight_absorbed_by_an_opaque_piece_percent": 28, "daylight_through_a_10_nm_film_percent": 47, "width_of_hyperbolic_range_eV": 0.0, "absorption_of_a_small_sphere_in_water_um2_per_um3": {"400 to 700 nm": 28, "700 to 1350 nm": 3.0}, "mean_interband_ε2_from_800_to_2500_nm": 38}, "ground_state": {"method": "r²SCAN", "program": "dft", "energy_above_hull_meV_per_atom": 77, "magnetic_order": "none"}, "notes_on_the_results": {"notes": ["The free electrons' plasma energy is 6.59 eV (7.1 across c and 5.4 along c). The plasmon is given for light polarised across c, where the crystal conducts best. That polarisation's ε₁ first rises through zero at 2.64 eV, but with an ε₂ of 5.1 that is too damped to count as a plasmon. The lowest zero that is sharp, or has little loss, is the plasmon at 12.68 eV.", "Up to 8 eV, the mean ε₂ of the transitions between bands has local peaks of 68 at 0.5 eV and 10 at 3.2 eV. For light polarised across c, the ε₂ of the transitions between bands is already over 1 at 0.3 eV, the lowest energy that is looked at, so no onset is given. A clear window, in which it stays under 1 just above the plasmon, is looked for only where the plasmon lies under 5 eV.", "At 633 nm, by axis, ε is −14 + 5.4i across c and −8.3 + 14i along c. Depending on the polarisation, it reflects 84% across c and 63% along c, a contrast of 22 points by the unrounded values.", "Between 0.5 and 5 eV, a small sphere of it in water absorbs with its most prominent peak at 2.44 eV, where its cross-section for each volume is 58 μm² per μm³ and ε is −3.5 + 3.6i for the polarisation that absorbs most. The sphere's plasmon needs ε₁ near −3.5 and a small ε₂.", "From 5.65 eV to 7.19 eV, ε₁ is negative for one polarisation and positive for another, and that is the widest of several such stretches. But to count as hyperbolic it has to be larger in size than ε₂ in both, and no such range is 0.05 eV wide. Within that stretch it comes nearest at 6.84 eV, where ε is −1.6 + 4.6i across c and 1.4 + 5.2i along c.", "The remaining notes are on the crystal's structure and ground state.", "Another structure of this formula, one from Alexandria in space group P6_3/mmc, lies 59 meV per atom below the crystal."]}, "run_times": {"this_property": ["r²SCAN single point with independent-particle optics (4 atoms, 800 k-points, 61 bands, k·p interpolation between the k-points): 51 s on 4 vCPUs (Intel Xeon)."]}}